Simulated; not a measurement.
{"material": "amorphous SiO₂/largely crystalline HfO₂ with an oxide layer of 50% Ba and 50% Nd", "family": "dipole layers between amorphous silica and largely crystalline hafnia", "design": {"dopant": "Ba", "codopant": "Nd", "share": 50}, "added_cations_1e14_per_cm2": {"Ba": 3.63, "Nd": 3.63}, "method": "Learned potentials made this structure. NEP89 quenched the two films, and PET-MAD relaxed them, and then, with every mass set to 25 u, melted the middle of the stack at 5000 K, held it at 3200 K for 4.5 ps, cooled it to 1400 K in 9 ps and then to 100 K, and relaxed it. r²SCAN in our DFT code at 500 eV (PAW, Γ point, dipole correction) then relaxed it for up to 12 steps, towards 0.12 eV/Å. Atoms tagged 0 stayed where the potentials put them, and those tagged 2 moved as one body. The undoped stacks' and crystalline oxides' values were calculated beforehand in our DFT code, with the same PAW files. A threshold shift is the vacuum step of a blank, which is the same stack with a layer of HfO₂, less this stack's. The learned potential is poor for open 4f shells, so it melted La in place of Nd, and only the DFT relaxation tells the two apart. There Nd is trivalent, with its 4f electrons held in the core, so their levels are left out of the gap.", "check_against_measurements": "This method missed its check: for six elements, differences between mean shifts were 0.32 V off, where 0.25 was allowed and predicting no change gives 0.44. That supports a large change's direction, and not its size. The other quantities are unchecked. No measured shift was compared for Ba. No measured shift was compared for Nd.", "limits": "There is no silicon channel, gate metal or fixed charge, and the layer was put at the interface by hand. The potentials have no explicit long-range electrostatics. PET-MAD's energies favour large dipoles more than r²SCAN's do, so it probably exaggerates differences between layers. The slab's free faces can set its gap. The melt's height is fixed by an assumed volume for each oxide, which the added thickness mostly repeats.", "note": "This is one small glass. Its step scatters from glass to glass by 0.6 to 1.2 V, depending on the layer, so only the mean of many is a prediction. A state's shares are as our DFT code divides it among the atoms, and another division would give other shares.", "caution": "Some of these results are doubtful; see the notes after them.", "zero_of_the_shifts": "The blank only adds HfO₂ to HfO₂, which should shift nothing, yet its vacuum step lies 0.26 ± 0.05 V from that of the stack with no layer, for an unknown cause. So the zero of these shifts is unsure by about that much, and those from the blank were mostly more negative than the measured ones.", "threshold_shift_of_all_cells_V": {"mean": -1.04, "standard_error": 0.076, "cells": 128, "mean_from_the_stack_with_no_layer": -0.775}, "r2SCAN": {"vacuum_step_hafnia_less_silica_eV": -0.946, "slab_gap_eV": 4.185, "highest_filled_state_shares": {"O": 0.94, "Si": 0.04, "Hf": 0.01, "Nd": 0.0, "Ba": 0.01}, "lowest_empty_state_shares": {"O": 0.39, "Si": 0.0, "Hf": 0.61, "Nd": 0.0, "Ba": 0.0}, "threshold_shift_V": 0.212, "largest_force_left_eV_per_angstrom": 0.118, "dopants": {"Ba": {"effective_coordination_number": 6.23, "oxygen_bond_angstrom": 2.763, "share_of_its_oxygens_on_Si": 0.5, "share_of_its_oxygens_on_Hf": 0.5}, "Nd": {"effective_coordination_number": 5.57, "oxygen_bond_angstrom": 2.389, "share_of_its_oxygens_on_Si": 0.29, "share_of_its_oxygens_on_Hf": 0.71}}, "Si_O_Si_bridges": 44, "oxygens_on_one_Si": 8, "O_O_bonds": 0}, "structure_from_the_learned_potentials": {"cell_angstrom": [10.5, 10.5, 30.0], "elements": "O O Si O O O O O O O Si O O O Si Si O O Si Si O O Si Si O O Si O Si Si O Si Si Si Si Si O Si Si O Si O Si O O O O O Si O O O O O O Si O O O O O O O Si O O Si O O O O O O Hf Hf Hf O O O Hf O O O O O Hf O O O Hf Hf Hf O O O Hf O O O O O Hf O O O O O O O Hf O O O O Hf O Hf O O Hf Hf O O O Hf O O O O O Hf O Hf Hf Hf Hf O Hf O O O Hf O Hf O Nd Nd O O Ba Ba O O Ba O Nd Nd O Ba O O O", "tags": "101000101101001011110110100000111000111111111010111100001000001000010111221122212111221111121222212112122121221211111212211122222221111211122221111111111111111111", "positions_angstrom": [[8.314, 8.767, 10.231], [10.096, 2.97, 6.285], [1.222, 9.942, 11.389], [10.276, 7.886, 8.408], [8.275, 9.634, 7.764], [0.673, 5.413, 7.526], [8.484, 5.096, 10.463], [6.567, 9.819, 5.62], [1.162, 6.325, 9.974], [1.828, 0.952, 15.408], [7.968, 6.648, 6.634], [7.681, 4.949, 13.608], [10.433, 0.871, 7.829], [6.603, 4.826, 8.626], [4.253, 9.34, 10.985], [10.237, 1.318, 6.274], [4.735, 0.661, 13.394], [0.318, 0.732, 11.892], [9.309, 1.287, 12.205], [1.648, 5.094, 10.937], [8.426, 7.992, 5.778], [3.861, 2.293, 11.444], [6.347, 4.491, 12.911], [3.906, 7.888, 8.184], [1.974, 5.601, 12.41], [9.047, 0.356, 5.65], [1.273, 0.52, 8.66], [5.052, 3.951, 6.804], [8.095, 9.594, 6.152], [8.754, 8.41, 8.716], [6.281, 4.181, 11.286], [5.725, 7.165, 12.052], [3.222, 2.661, 10.011], [2.573, 0.771, 6.12], [4.541, 2.48, 7.255], [5.128, 10.182, 6.285], [4.408, 8.12, 12.091], [2.902, 2.189, 15.472], [7.273, 9.437, 11.308], [5.793, 9.929, 10.805], [6.872, 5.184, 10.171], [2.924, 10.167, 11.432], [4.333, 2.142, 13.01], [2.755, 4.22, 10.124], [5.493, 3.24, 13.466], [2.347, 10.496, 7.556], [9.064, 1.632, 13.745], [4.578, 6.407, 8.035], [9.465, 3.767, 10.306], [0.306, 4.162, 11.098], [6.193, 6.621, 10.59], [8.944, 2.416, 11.047], [7.896, 7.128, 8.203], [5.435, 1.147, 6.967], [3.135, 2.264, 6.459], [9.962, 4.317, 7.247], [8.124, 0.088, 12.031], [4.354, 2.448, 8.861], [2.32, 7.533, 7.945], [6.473, 6.124, 6.276], [8.878, 5.3, 6.524], [1.109, 0.936, 5.439], [3.963, 8.576, 9.616], [0.96, 6.769, 8.42], [9.624, 3.639, 8.694], [4.681, 8.892, 7.17], [5.628, 5.337, 7.427], [1.928, 1.783, 9.492], [3.78, 10.468, 5.361], [0.93, 8.704, 12.319], [3.045, 2.736, 13.914], [0.935, 9.895, 9.773], [5.809, 5.63, 22.629], [7.064, 2.128, 24.21], [8.66, 7.113, 19.217], [6.193, 1.98, 20.444], [8.532, 5.632, 22.815], [5.809, 2.128, 22.628], [5.772, 0.379, 24.585], [8.541, 0.427, 18.703], [5.77, 7.384, 24.584], [7.101, 0.689, 17.238], [4.976, 1.746, 18.893], [10.39, 1.469, 18.52], [0.517, 3.88, 24.577], [9.648, 7.38, 23.103], [0.147, 6.401, 15.159], [3.47, 6.603, 16.02], [7.631, 5.338, 19.45], [5.072, 0.371, 17.161], [0.83, 5.758, 20.458], [7.066, 9.126, 24.21], [7.028, 0.01, 20.06], [3.284, 2.131, 22.824], [5.812, 9.125, 22.627], [9.646, 3.88, 23.102], [0.518, 0.379, 24.577], [2.341, 5.25, 19.287], [8.534, 9.129, 22.816], [5.197, 3.849, 20.697], [1.775, 7.566, 20.414], [4.396, 7.383, 23.115], [1.662, 9.61, 18.845], [8.213, 7.378, 24.633], [2.958, 3.88, 24.637], [9.802, 7.323, 21.001], [5.77, 3.882, 24.585], [10.308, 6.001, 18.761], [8.211, 3.88, 24.629], [1.808, 9.129, 24.21], [10.326, 3.869, 20.818], [0.516, 7.38, 24.577], [4.938, 5.884, 18.545], [7.868, 2.309, 19.445], [5.864, 5.783, 20.297], [4.545, 9.432, 18.819], [0.529, 1.982, 20.511], [0.56, 5.624, 22.621], [8.366, 7.211, 17.209], [1.81, 5.628, 24.209], [7.065, 5.63, 24.21], [1.744, 0.293, 21.019], [4.646, 0.416, 21.055], [2.988, 0.732, 17.606], [9.647, 0.381, 23.104], [3.281, 9.132, 22.824], [2.957, 0.38, 24.639], [3.282, 5.632, 22.823], [0.556, 2.128, 22.622], [8.213, 0.378, 24.632], [4.398, 0.381, 23.116], [9.715, 0.428, 20.939], [9.856, 7.976, 16.087], [5.658, 9.09, 20.521], [0.5, 9.153, 20.5], [4.398, 3.882, 23.113], [4.582, 7.362, 20.978], [3.142, 0.514, 19.61], [4.444, 1.908, 15.982], [0.558, 9.125, 22.622], [8.53, 2.129, 22.816], [1.81, 2.129, 24.209], [2.956, 7.38, 24.638], [1.022, 0.102, 17.107], [9.52, 10.247, 16.658], [7.777, 0.11, 14.916], [2.191, 5.33, 14.727], [2.337, 2.398, 19.714], [5.415, 5.956, 13.082], [9.64, 6.77, 12.702], [6.099, 6.896, 15.85], [6.961, 8.218, 12.409], [6.974, 7.671, 20.167], [3.048, 9.304, 14.246], [8.72, 8.532, 14.619], [3.696, 3.738, 18.317], [2.989, 7.412, 18.326], [9.443, 9.075, 19.074], [9.138, 3.922, 17.885], [1.258, 8.758, 16.381], [5.376, 9.428, 15.855], [2.311, 3.472, 16.3]]}, "structure_after_r2SCAN": {"cell_angstrom": [10.5, 10.5, 30.0], "elements": "O O Si O O O O O O O Si O O O Si Si O O Si Si O O Si Si O O Si O Si Si O Si Si Si Si Si O Si Si O Si O Si O O O O O Si O O O O O O Si O O O O O O O Si O O Si O O O O O O Hf Hf Hf O O O Hf O O O O O Hf O O O Hf Hf Hf O O O Hf O O O O O Hf O O O O O O O Hf O O O O Hf O Hf O O Hf Hf O O O Hf O O O O O Hf O Hf Hf Hf Hf O Hf O O O Hf O Hf O Nd Nd O O Ba Ba O O Ba O Nd Nd O Ba O O O", "tags": "101000101101001011110110100000111000111111111010111100001000001000010111221122212111221111121222212112122121221211111212211122222221111211122221111111111111111111", "positions_angstrom": [[8.342, 8.777, 10.225], [10.096, 2.97, 6.285], [1.277, 9.943, 11.372], [10.276, 7.886, 8.408], [8.275, 9.634, 7.764], [0.673, 5.413, 7.526], [8.522, 5.094, 10.454], [6.567, 9.819, 5.62], [1.157, 6.336, 9.978], [1.904, 0.998, 15.42], [7.968, 6.648, 6.634], [7.681, 4.938, 13.583], [10.433, 0.871, 7.829], [6.603, 4.826, 8.626], [4.299, 9.359, 10.957], [10.237, 1.318, 6.274], [4.639, 0.706, 13.368], [0.374, 0.738, 11.85], [9.375, 1.288, 12.206], [1.701, 5.094, 10.905], [8.426, 7.992, 5.778], [3.815, 2.36, 11.421], [6.363, 4.482, 12.853], [3.906, 7.888, 8.184], [2.094, 5.565, 12.367], [9.047, 0.356, 5.65], [1.273, 0.52, 8.66], [5.052, 3.951, 6.804], [8.095, 9.594, 6.152], [8.754, 8.41, 8.716], [6.311, 4.159, 11.238], [5.779, 7.172, 12.004], [3.202, 2.684, 9.975], [2.573, 0.771, 6.12], [4.541, 2.48, 7.255], [5.128, 10.182, 6.285], [4.462, 8.118, 12.034], [2.982, 2.21, 15.441], [7.316, 9.45, 11.31], [5.84, 9.955, 10.806], [6.913, 5.182, 10.155], [2.97, 10.182, 11.381], [4.311, 2.19, 12.968], [2.762, 4.25, 10.012], [5.49, 3.26, 13.42], [2.347, 10.496, 7.556], [9.178, 1.595, 13.749], [4.578, 6.407, 8.035], [9.499, 3.761, 10.308], [0.354, 4.161, 11.074], [6.258, 6.626, 10.553], [8.983, 2.418, 11.056], [7.896, 7.128, 8.203], [5.435, 1.147, 6.967], [3.135, 2.264, 6.459], [9.962, 4.317, 7.247], [8.19, 0.078, 12.036], [4.354, 2.448, 8.861], [2.32, 7.533, 7.945], [6.473, 6.124, 6.276], [8.878, 5.3, 6.524], [1.109, 0.936, 5.439], [4.006, 8.587, 9.598], [0.96, 6.769, 8.42], [9.624, 3.639, 8.694], [4.681, 8.892, 7.17], [5.628, 5.337, 7.427], [1.913, 1.799, 9.468], [3.78, 10.468, 5.361], [0.998, 8.704, 12.297], [3.065, 2.813, 13.905], [0.961, 9.881, 9.757], [6.188, 5.192, 22.347], [7.443, 1.69, 23.929], [9.015, 6.69, 18.992], [6.514, 1.538, 20.183], [8.911, 5.194, 22.534], [6.189, 1.691, 22.347], [6.151, -0.059, 24.304], [8.86, 0.058, 18.461], [6.149, 6.947, 24.303], [7.425, 0.524, 17.001], [5.263, 1.309, 18.629], [10.684, 1.089, 18.28], [0.896, 3.443, 24.295], [10.028, 6.943, 22.822], [0.324, 6.129, 14.994], [3.732, 6.539, 15.94], [8.025, 4.894, 19.232], [5.387, 0.156, 16.811], [1.193, 5.338, 20.186], [7.445, 8.689, 23.929], [7.393, -0.407, 19.81], [3.664, 1.693, 22.543], [6.192, 8.688, 22.345], [10.026, 3.442, 22.821], [0.897, -0.058, 24.296], [2.772, 4.849, 19.149], [8.913, 8.692, 22.535], [5.523, 3.409, 20.424], [2.129, 7.16, 20.182], [4.775, 6.945, 22.833], [1.979, 9.173, 18.572], [8.593, 6.941, 24.352], [3.338, 3.443, 24.355], [10.176, 6.901, 20.738], [6.15, 3.445, 24.304], [10.667, 5.592, 18.487], [8.59, 3.443, 24.347], [2.188, 8.691, 23.928], [10.743, 3.429, 20.533], [0.896, 6.942, 24.296], [5.376, 5.417, 18.282], [8.189, 1.92, 19.248], [6.274, 5.336, 20.058], [5.038, 8.96, 18.506], [0.939, 1.543, 20.224], [0.939, 5.187, 22.339], [8.578, 6.849, 17.032], [2.189, 5.19, 23.927], [7.445, 5.193, 23.928], [2.156, -0.131, 20.722], [4.982, -0.055, 20.764], [3.411, -0.093, 17.15], [10.026, -0.057, 22.823], [3.661, 8.695, 22.543], [3.337, -0.057, 24.358], [3.662, 5.194, 22.541], [0.936, 1.69, 22.341], [8.592, -0.059, 24.35], [4.777, -0.057, 22.834], [10.102, 0.014, 20.662], [10.049, 7.696, 15.931], [6.066, 8.652, 20.248], [0.851, 8.726, 20.226], [4.778, 3.445, 22.832], [4.93, 6.931, 20.641], [3.524, 0.016, 19.258], [4.505, 1.922, 16.029], [0.938, 8.688, 22.341], [8.909, 1.692, 22.534], [2.19, 1.692, 23.927], [3.336, 6.943, 24.356], [1.29, -0.234, 16.92], [9.727, 9.893, 16.505], [8.107, -0.172, 14.826], [2.387, 5.266, 14.689], [2.659, 1.854, 19.193], [5.443, 5.946, 12.999], [9.799, 6.672, 12.573], [6.4, 6.703, 15.62], [7.002, 8.221, 12.384], [7.384, 7.204, 20.043], [3.223, 9.208, 14.196], [8.872, 8.2, 14.489], [4.108, 3.377, 18.133], [3.535, 6.98, 18.299], [9.787, 8.657, 18.806], [9.491, 3.521, 17.606], [1.394, 8.577, 15.937], [5.888, 9.377, 15.414], [2.467, 3.49, 16.309]]}, "notes_on_the_results": {"known_limit": "Where our DFT code holds a lanthanide's 4f shell in the core, it uses pslibrary's PAW files with an added f projector. That projector was set by agreement with VASP, so a repeat in VASP isn't wholly independent. "}, "run_times": ["melt and quench of 2 cells with the learned potential PET-MAD, 64 runs (162 atoms): 2,136 to 4,537 s each on 4 vCPUs (AMD EPYC, Intel Xeon).", "r²SCAN relaxation in our DFT code, 128 runs (162 atoms): 134 to 1,223 s each on 16 vCPUs (AMD EPYC, Intel Xeon).", "HSE06 single point in our DFT code, 4 runs (162 atoms): 414 to 756 s each on 16 vCPUs (AMD EPYC, Intel Xeon)."]}